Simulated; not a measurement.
{"formula": "YAuO3", "space_group": "Pbcm", "property": "orbital make-up of the electronic states", "method": {"name": "r²SCAN, with Löwdin's projections of the states", "program": "our DFT code", "known_error": "In our tests on 61 crystals, our DFT code and VASP agreed within 0.05 eV on a centre and 1 point on a share nine times in ten, but another choice of orbitals often changes a share by 10 to 60% of itself, and typically moves a centre by 0.1 eV, or by 0.3 for an early metal's d and 0.7 for a metal's p."}, "notes": ["Our DFT code projects the states on free atoms' orbitals, made orthogonal by Löwdin's method, and our own script averages over energy, so counts and shares are approximate.", "A shell's centre is the mean energy of the middle 80% of its filled states, over all its element's atoms, and its marks are the means around their 10% and 90% points. Its count includes its share of the bonds, so a formally empty shell has one too.", "What a shell has below the lowest energy that is counted, as in the 2s bands of N, O and F, is left out, so its count can be short.", "Energies are from the valence-band top, and states are counted down to −12 eV. A shell may have gaps between its marks, so its centre is a mean and needn't be a level. Weight in a distant band can pull a mark far out, and the centre too.", "The shares of the highest filled and the lowest empty state are means over any states that are degenerate with them. Those within 0.3 eV can differ, since a flatter band nearby can outweigh that state.", "The rest of the states lies in shells that aren't named, such as most elements' outer s, or in no orbital, as between the atoms. Most metals' empty p shells aren't projected on, so their neighbours' counts and shares take in part of that weight.", "The d shell of Y is wide enough to take in part of the neighbours' states, so its weight in the filled states can be too high.", "These states are calculated without spin–orbit coupling, which would split Au 5d.", "The remaining notes are on the crystal's structure and ground state.", "In our tests on compounds of Rh, Ir, Pd, Pt or Au with oxygen or a halogen, the gap in r²SCAN was typically 30 to 50% narrower than HSE06's, which may itself be too wide."], "structure": {"cell": {"a": 3.788, "b": 12.748, "c": 5.537}, "sites": [["Y", "4d", 0.2372, 0.0765, 0.25], ["Au", "4d", 0.4426, 0.8305, 0.25], ["O", "4c", 0.2939, 0.25, 0], ["O", "8e", 0.2443, 0.5758, 0.0003]], "relaxed_in": "r²SCAN", "starting_structure": "a calculated one from the Alexandria database"}, "values": {"filled_shells": {"Y 4d": {"electrons_per_atom": 1.1, "centre_eV": -3.05, "lower_mark_eV": -5.6, "upper_mark_eV": -0.9}, "Au 5d": {"electrons_per_atom": 8.7, "centre_eV": -3.9, "lower_mark_eV": -6.3, "upper_mark_eV": -0.9}, "O 2p": {"electrons_per_atom": 4.9, "centre_eV": -2.6, "lower_mark_eV": -5.9, "upper_mark_eV": -0.6}}, "shares_within_0.3_eV_of_the_valence_band_top_percent": {"O 2p": 68, "Au 5d": 28, "Y 4d": 2, "the rest": 2}, "shares_within_0.3_eV_of_the_conduction_band_bottom_percent": {"O 2p": 47, "Au 5d": 39, "Y 4d": 5, "the rest": 9}, "shares_of_the_highest_filled_state_percent": {"O 2p": 72, "Au 5d": 25, "Y 4d": 1, "the rest": 2}, "shares_of_the_lowest_empty_state_percent": {"O 2p": 44, "Au 5d": 40, "Y 4d": 4, "the rest": 12}}, "ground_state": {"method": "r²SCAN", "program": "our DFT code", "energy_above_hull_meV_per_atom": 0, "magnetic_order": "none"}, "run_times": {"this_property": ["Our DFT code, r²SCAN single point with density of states (20 atoms, 105 k-points, 750-point k-mesh for the density of states): 32 s on 16 vCPUs (AMD EPYC)."]}}